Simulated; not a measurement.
{"formula": "FeCrO3", "space_group": "R-3", "property": "effective masses", "method": {"name": "r²SCAN+U without spin–orbit coupling or phonons, as the bare bands' conductivity masses, averaged over each edge's carriers at 300 K", "program": "The DFT code and BoltzTraP2 26.3.1"}, "notes": ["A carrier's mass is the harmonic mean over directions.", "The distance to the next band is the least at one k-point, among the states within 0.1 eV of the edge.", "A density-of-states mass is that of one band with both spins which would hold as many carriers.", "The moments are held in their order, which a real crystal may have lost at 300 K. Another order, even of nearly the same energy, can halve or double a heavy mass.", "These masses can depend strongly on the U, and with the same U two codes differed by a quarter in one of our tests. Real carriers in such a crystal may hop as small polarons, which are left out.", "Coordinates of k are in the reciprocal axes of the conventional cell.", "The remaining notes are on the crystal's structure and ground state.", "In our tests on oxides, the gap in r²SCAN with a U missed measured ones by 0.5 eV on average, and was about as often too wide as too narrow.", "r²SCAN+U can choose the wrong magnetic order, or give one to a crystal that really has none."], "caution": "Some of these results are doubtful; see the notes after them.", "values": {"electron_mass_mₑ": 4.3, "electron_masses_by_direction_mₑ": {"in the ab plane": 4.1, "along c": 4.8}, "electron_density_of_states_mass_mₑ": 8.5, "effective_density_of_conduction_states_at_300_K_per_cm3": 6.3e+20, "conduction_bottom_at": "near k = (0.59, −0.5, 0.51)", "distance_to_the_next_conduction_band_of_its_spin_eV": 0.0, "distance_to_the_conduction_bottom_of_the_other_spin_eV": 2.01, "hole_mass_mₑ": 3.9, "hole_masses_by_direction_mₑ": {"in the ab plane": 4.0, "along c": 3.7}, "hole_density_of_states_mass_mₑ": 7.1, "effective_density_of_valence_states_at_300_K_per_cm3": 4.7e+20, "valence_top_at": "near k = (0.21, 0.3, 1.02)", "distance_to_the_next_valence_band_of_its_spin_eV": 0.1, "distance_to_the_valence_top_of_the_other_spin_eV": 0.82}, "structure": {"cell": {"a": 5.028, "c": 13.619}, "sites": [["Fe", "6c", 0, 0, 0.1409], ["Cr", "6c", 0, 0, 0.3459], ["O", "18f", 0.0064, 0.3077, 0.2519]], "relaxed_in": "r²SCAN+U (U = 2.5 eV on Fe and 1 eV on Cr)", "starting_structure": "a calculated one from the Materials Project"}, "ground_state": {"method": "r²SCAN+U", "program": "dft", "energy_above_hull_meV_per_atom": 5, "magnetic_order": "ferrimagnetic"}, "notes_on_the_results": {"on_the_method": {"known_error": "We have no test on magnets or on bands as narrow as its electrons' and holes', whose masses depend strongly on the functional and the U, and whose real carriers often hop as small polarons."}}, "run_times": {"this_property": ["r²SCAN+U single point with band energies, 6 runs (10 atoms, 432 k-points, spin-polarised): from 9 s (bands at 90 k-points) to 31 s (bands at 289 k-points) on 16 vCPUs (AMD EPYC), summing to 1.8 min.", "BoltzTraP2, band interpolation and Boltzmann transport (10 atoms, 7 bands, 463 irreducible k-points): 11 s on 4 vCPUs (Intel Xeon).", "Together these used 29 vCPU-minutes."]}}